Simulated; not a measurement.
{"formula": "KMgPO4", "space_group": "P2_1/c", "property": "Bader charges", "method": {"name": "r²SCAN, with Bader's analysis of the density", "program": "our DFT code", "known_error": "In our tests on over 100 crystals, our DFT code's and VASP's mean charges of an element differed by 0.01 e in the median, and by about 0.3 e at most, in perchlorates, where our DFT code's match a calculation with all the electrons."}, "notes": ["A Bader charge is not an oxidation state: in a salt it's usually smaller, and in an alloy it also counts how the atoms share the space.", "Our own script averages the atoms' charges, and gives any maximum of the density on a bond between two like atoms of a non-metal or metalloid to those atoms.", "The remaining notes are on the crystal's structure and ground state.", "The gap in r²SCAN is typically 20 to 30% too narrow, by our tests."], "values": {"mean_charges_e": {"K": 0.88, "Mg": 1.77, "P": 3.88, "O": -1.63}, "mean_basin_volumes_Å3": {"K": 20.7, "Mg": 5.1, "P": 2.8, "O": 18.4}}, "structure": {"cell": {"a": 8.529, "b": 5.085, "c": 19.059, "beta": 91.8}, "sites": [["K", "4e", 0.0052, 0.2127, 0.0932], ["K", "4e", 0.4776, 0.7224, 0.3396], ["Mg", "4e", 0.1574, 0.225, 0.7672], ["Mg", "4e", 0.3177, 0.7248, 0.5288], ["P", "4e", 0.2041, 0.7039, 0.1873], ["P", "4e", 0.2968, 0.2463, 0.4353], ["O", "4e", 0.0484, 0.5925, 0.2173], ["O", "4e", 0.1971, 0.6618, 0.1074], ["O", "4e", 0.22, 0.174, 0.8647], ["O", "4e", 0.2187, 0.0999, 0.9948], ["O", "4e", 0.2251, 0.5025, 0.7032], ["O", "4e", 0.2786, 0.5517, 0.9472], ["O", "4e", 0.3294, 0.5348, 0.225], ["O", "4e", 0.4721, 0.1822, 0.9346]], "relaxed_in": "r²SCAN", "starting_structure": "a calculated one from the Materials Project"}, "ground_state": {"method": "r²SCAN", "program": "our DFT code", "energy_above_hull_meV_per_atom": 0, "magnetic_order": "none"}, "run_times": {"this_property": ["Our DFT code, r²SCAN single point with Bader charges (56 atoms, 48 k-points): 49 s on 16 vCPUs (AMD EPYC)."]}}